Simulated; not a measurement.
{"formula": "Ti6Sn2C", "space_group": "Fm-3m", "property": "orbital make-up of the electronic states", "method": {"name": "r²SCAN, with Löwdin's projections of the states", "program": "our DFT code", "known_error": "In our tests on 61 crystals, our DFT code and VASP agreed within 0.05 eV on a centre and 1 point on a share nine times in ten, but another choice of orbitals often changes a share by 10 to 60% of itself, and typically moves a centre by 0.1 eV, or by 0.3 for an early metal's d and 0.7 for a metal's p."}, "notes": ["Our DFT code projects the states on free atoms' orbitals, made orthogonal by Löwdin's method, and our own script averages over energy, so counts and shares are approximate.", "A shell's centre is the mean energy of the middle 80% of its filled states, over all its element's atoms, and its marks are the means around their 10% and 90% points. Its count includes its share of the bonds, so a formally empty shell has one too.", "Energies are from the Fermi level, and states are counted down to −17 eV. A shell may have gaps between its marks, so its centre is a mean and needn't be a level. Weight in a distant band can pull a mark far out, and the centre too.", "Densities of states are of both spins, and are converged to about 5%, except beside narrow peaks and in dips. Those at the Fermi level are averaged over about 0.1 eV, so beside a steep edge they take in its tail.", "The rest of the states lies in shells that aren't named, such as most elements' outer s, or in no orbital, as between the atoms. Most metals' empty p shells aren't projected on, so their neighbours' counts and shares take in part of that weight.", "These states are calculated without spin–orbit coupling, which would split Sn 5p."], "caution": "The crystal's structure or ground state is in some doubt; see the notes after the results.", "structure": {"cell": {"a": 8.368}, "sites": [["Ti", "24e", 0.256, 0, 0], ["Sn", "8c", 0.25, 0.25, 0.25], ["C", "4a", 0, 0, 0]], "relaxed_in": "r²SCAN", "starting_structure": "a calculated one from the Alexandria database"}, "values": {"filled_shells": {"Ti 3d": {"electrons_per_atom": 2.9, "centre_eV": -1.59, "lower_mark_eV": -4.7, "upper_mark_eV": -0.2}, "Sn 5s": {"electrons_per_atom": 1.4, "centre_eV": -8.41, "lower_mark_eV": -9.0, "upper_mark_eV": -6.2}, "Sn 5p": {"electrons_per_atom": 3.3, "centre_eV": -3.16, "lower_mark_eV": -4.9, "upper_mark_eV": -1.9}, "C 2p": {"electrons_per_atom": 3.4, "centre_eV": -3.65, "lower_mark_eV": -4.9, "upper_mark_eV": -2.0}}, "states_at_the_fermi_level_per_eV_per_atom": 0.34, "mean_states_per_eV_per_atom_in_ranges_from_the_fermi_level": {"−1.5 to 0 eV": 0.82, "−0.3 to 0 eV": 1.1, "0 to 0.3 eV": 0.69, "0 to 1.5 eV": 0.96}, "shares_at_the_fermi_level_percent": {"Ti 3d": 92, "C 2p": 1, "Sn 5p": 1, "the rest": 6}, "states_at_the_fermi_level_per_eV_per_atom_of_its_element": {"Ti 3d": 0.47, "Sn 5s": 0.001, "Sn 5p": 0.011, "C 2p": 0.039}}, "ground_state": {"method": "r²SCAN", "program": "our DFT code", "energy_above_hull_meV_per_atom": 28, "magnetic_order": "none"}, "notes_on_the_results": {"notes": ["Within 1.5 eV of the Fermi level the density of states, per eV and atom and averaged over about 0.1 eV, is highest (1.91) at −0.30 eV. It stays above half of that from −0.47 to −0.12 eV. Within 1.5 eV of the Fermi level it is lowest (0.26) at −1.20 eV.", "The remaining notes are on the crystal's structure and ground state.", "Another structure of this formula, one built by analogy with a form of Ti₆Sn₂N, in space group P-3m1, lies 21 meV per atom below the crystal."]}, "run_times": {"this_property": ["Our DFT code, r²SCAN single point with density of states (9 atoms, 8×8×8 k-mesh, 14×14×14 k-mesh for the density of states): 18 s on 4 vCPUs (AMD EPYC)."]}}